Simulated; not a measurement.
{"formula": "Rb2PdP2", "space_group": "Cmcm", "property": "lattice thermal conductivity", "of": {"temperature_K": 600}, "method": {"name": "the phonons' Boltzmann equation with three-phonon, four-phonon and isotope scattering, and wave-like tunnelling between branches, on forces from r²SCAN+rVV10", "program": "The DFT code, phono3py 4.13 and FourPhonon 1.3, with our own scripts for the force constants", "known_error": "In our tests near 300 K, some in PBEsol, crystals that were too anharmonic for this method or had imaginary modes came out at 0.3 to 4 times the measured value."}, "notes": ["The crystal is taken as perfectly ordered, and any mixing of its elements on one kind of site, as in a solid solution, would usually lower the conductivity, and greatly if their masses differ widely.", "An element's sites are numbered in the order in which the structure lists them.", "Wavevectors q are in the reciprocal axes of the conventional cell. After ≡ comes the shortest equivalent one.", "The remaining notes are on the crystal's structure and ground state.", "The gap in r²SCAN+rVV10 is typically 20 to 30% too narrow, by our tests."], "caution": "Some of these results are doubtful; see the notes after them.", "values": {"conductivity_W_per_m_K": null}, "structure": {"cell": {"a": 6.526, "b": 14.4, "c": 5.987}, "sites": [["Rb", "4c", 0, 0.2113, 0.25], ["Rb", "4c", 0, 0.5826, 0.25], ["Pd", "4a", 0, 0, 0], ["P", "8g", 0.1662, 0.8929, 0.25]], "relaxed_in": "r²SCAN+rVV10", "starting_structure": "a calculated one from the Materials Project"}, "ground_state": {"method": "r²SCAN+rVV10", "program": "dft", "energy_above_hull_meV_per_atom": 0, "magnetic_order": "none"}, "notes_on_the_results": {"notes": ["The conductivity isn't settled, since in displacements as large as thermal motion's at 600 K the cubic forces are 31.6% of the harmonic ones, and we trust force constants of the lattice at rest only up to 30%. Its phonons' widths are on average 6.5% of their frequencies. The fitted force constants give no imaginary phonon.", "The solution itself came to 0.60 W/(m K), as a mean over directions. That and the figures below may be far off, and count as no values. In our tests, crystals that were too anharmonic mostly came out at 0.4 to 0.9 times their measured conductivities, but CuI at 4 times. The force constants were fitted to the forces in 128 randomly displaced supercells, with Born charges found by perturbation theory with r²SCAN.", "By direction, the solution came to 0.51 W/(m K) along a, 0.46 along b and 0.82 along c.", "The heat capacity is 1.45 MJ/(m³ K). In displacements as large as classical thermal motion's, the cubic forces are 32% of the harmonic ones. The strongest bonds set that figure, which says little of a loosely held atom. Over all the modes, most of which carry little heat, the phonons' widths are on average 6.5% of their frequencies, and would be 3.7% without four-phonon scattering. Four-phonon collisions make 23% of the scattering of those that carry the heat.", "Half of the heat is carried by phonons below 35 cm⁻¹, and nine tenths below 114, in a spectrum that reaches 503 and whose widest gap runs from 295 to 453. Half is carried by free paths of over 4.6 nm, in modes that hold 1.7% of the heat capacity. Half is carried by phonons that are faster than 1.7 km/s, and half by those that live longer than 2.5 ps. These medians follow whichever modes still carry the heat, so more scattering can raise them.", "By frequency, in steps of 25 cm⁻¹ from zero, the shares of the heat are 33, 34, 13, 7, 4, 1, 0, 0, 1 and 2%, with 4% above 250. By branch, counted from the lowest at each wavevector, the first 6 carry 21, 25, 21, 3, 3 and 3%, and the other 24 together 24%.", "These are the 8 modes with the largest shares of the heat on this mesh of 990 wavevectors, each with its number of equivalent wavevectors, its frequency, speed and lifetime, and their joint share: branch 3 at q = (0, 0, 1/11), ×2, 19 cm⁻¹, 3.6 km/s, 14 ps, 2.2%; branch 3 at q = (1/9, 0, 0), ×2, 18 cm⁻¹, 3.2 km/s, 16 ps, 2.1%; branch 3 at q = (0, 1/5, 1/11), ×4, 24 cm⁻¹, 3.4 km/s, 9.1 ps, 2.0%; branch 1 at q = (0, 1/5, 0), ×2, 10 cm⁻¹, 2.0 km/s, 47 ps, 2.0%; branch 3 at q = (0, 1/5, 0), ×2, 14 cm⁻¹, 2.9 km/s, 21 ps, 1.8%; branch 2 at q = (0, 0, 1/11), ×2, 11 cm⁻¹, 2.1 km/s, 33 ps, 1.7%; branch 2 at q = (1/9, 1/5, 1/11), ×8, 20 cm⁻¹, 2.1 km/s, 9.7 ps, 1.6%; branch 2 at q = (1/9, 0, 1/11), ×4, 17 cm⁻¹, 2.1 km/s, 16 ps, 1.6%. The modes nearest Γ also stand for the longer waves that the mesh misses, so their shares, and those of the lowest frequencies, depend on the mesh. The four-phonon rates are sampled at random, so the lifetime and share of a mode that is scattered mostly that way can be far off.", "It would be 39% higher without four-phonon scattering, the same with one isotope of each element, and the same by relaxation times. Tunnelling between modes gives 22% of it, or 0.13 W/(m K), which is left out of the shares of the heat above. Our own correction for the longest sound waves, which phono3py's mesh samples poorly, gives 8% of the conductivity. In grains of 100 nm, whose walls scatter every phonon, it is 0.54 W/(m K), or 90% as much. That includes 0.13 W/(m K) of tunnelling, which was calculated again with the walls' scattering added to the modes' widths. Of the heat in those grains, tunnelling aside, half is carried below 38 cm⁻¹ and nine tenths below 122, and the lowest three branches carry 63%. With tunnelling, the conductivity within such a grain is 0.47 W/(m K) along a, 0.40 along b and 0.75 along c. Tunnelling isn't calculated again for the mean values without four-phonon scattering and with one isotope of each element, but is held at 0.13 W/(m K).", "By the fitted force constants, the lowest optical mode at Γ is 56 cm⁻¹, moving the atoms mostly along c, with 90% of its kinetic energy on Rb (73% on Rb2 and 17% on Rb1); and the lowest mode of the waves that double the cell, at the zone-boundary point q = (1, 0, 0) ≡ (0, 1, 0), is 34 cm⁻¹, moving the atoms mostly along c, with 44% of its kinetic energy on Rb (31% on Rb2 and 13% on Rb1), 38% on Pd and 18% on P. Under 40 cm⁻¹ the fit can be off by tens of cm⁻¹, and can hide a weak instability. A mode can be low because its atoms are heavy, so these shares needn't show which atom is held most loosely.", "At 600 K its phonons are strongly damped. Heat then also shifts their frequencies, which is left out, and can change the value by a third or more.", "A separate calculation of its harmonic spectrum, by frozen waves, found no imaginary mode at its own wavevectors."]}, "run_times": {"this_property": ["Drawing of randomly displaced supercells: 1 s on 4 vCPUs (AMD EPYC).", "r²SCAN+rVV10 single point, 122 runs: from 6 s (30 atoms, 2×2×2 k-mesh) to 30 s (50 atoms, 12 k-points) on 16 vCPUs (Intel Xeon), summing to 32 min.", "r²SCAN+rVV10 single point, 10 runs (30 atoms, 6 k-points): 20 to 29 s each on 4 vCPUs (Intel Xeon), summing to 4.0 min.", "r²SCAN DFPT permittivity and Born charges with their ground state (10 atoms, 96 k-points, further k-points of its own for the field's response): 52 s on 16 vCPUs (Intel Xeon).", "phono3py and FourPhonon, phonon Boltzmann transport with three-phonon scattering and randomly sampled four-phonon processes, after a fit of force constants to given forces (10 atoms, 990 three-phonon q-points): 4.9 min on 16 vCPUs (Intel Xeon).", "Together these used 10 vCPU-hours."]}}